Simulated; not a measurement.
{"formula": "Y2Co3Si5", "space_group": "Ibam", "property": "plasma frequency and Fermi velocity", "method": {"name": "r²SCAN", "program": "The DFT code and BoltzTraP2 26.3.1", "known_error": "In our tests on 28 metals, its plasma frequencies missed the measured ones by 13% in the median and were mostly too high, most of all in the magnets Fe and FeSn, at 1.7 and 2.6 times the measured."}, "notes": ["BoltzTraP2 interpolated the bands from 2178 irreducible k-points. The sums over the Fermi surface are at 300 K, without spin–orbit coupling. The plasma frequency is Drude's, unscreened. All electrons are taken to have one mean free path λ, which isn't calculated. Correlations that make electrons heavier are left out.", "These are the figures of the magnetic order that is given, and can change much with that order.", "The remaining notes are on the crystal's structure and ground state.", "r²SCAN can give a metal moments that are too large, or that the real one lacks, and can choose the wrong order."], "structure": {"cell": {"a": 9.453, "b": 11.221, "c": 5.534}, "sites": [["Y", "8j", 0.2344, 0.3666, 0], ["Co", "4a", 0, 0, 0.25], ["Co", "8j", 0.1089, 0.6376, 0], ["Si", "4b", 0.5, 0, 0.25], ["Si", "8g", 0, 0.2284, 0.25], ["Si", "8j", 0.1564, 0.1009, 0]], "relaxed_in": "r²SCAN", "starting_structure": "a calculated one from the Materials Project"}, "values": {"plasma_frequency_eV": 2.69, "rms_fermi_velocity_1e5_m_per_s": 3.01, "resistivity_times_mean_free_path_1e-16_ohm_m2": 22.2, "lowest_plasma_frequency_eV": 2.39, "highest_plasma_frequency_eV": 2.98, "resistivity_times_mean_free_path_along_best_axis_1e-16_ohm_m2": 19.0, "resistivity_times_mean_free_path_along_worst_axis_1e-16_ohm_m2": 27.3, "spin_polarisation_of_current_percent": 13}, "ground_state": {"method": "r²SCAN", "program": "dft", "energy_above_hull_meV_per_atom": 0, "magnetic_order": "ferromagnetic"}, "notes_on_the_results": {"notes": ["The plasma frequency is 2.98 eV along c, 2.65 along b and 2.39 along a, with a root mean square of 2.69.", "The resistivity times λ is 19.0 × 10⁻¹⁶ Ω m² along c, 21.8 along b and 27.3 along a, with a harmonic mean of 22.2.", "The mean plasma frequency is 2.02 eV for the majority spin and 1.77 eV for the minority spin, which add in squares. In these sums the two spins have 0.21 and 0.24 states per eV and atom, with root-mean-square velocities of 3.35 and 2.69 × 10⁵ m/s. With one relaxation time, the current's spin polarisation is 13%, in favour of the majority spin."]}, "run_times": {"this_property": ["r²SCAN single point with band energies, 14 runs (20 atoms, 360 k-points, spin-polarised): from 41 s (bands at 54 k-points) to 78 s (bands at 320 k-points) on 16 vCPUs (AMD EPYC), summing to 15 min.", "BoltzTraP2, band interpolation and Boltzmann transport, 5 runs (20 atoms): from 4 s (13 bands, 54 irreducible k-points) to 35 s (16 bands, 2,178 irreducible k-points) on 4 vCPUs (AMD EPYC), summing to 54 s.", "Together these used 4.1 vCPU-hours."]}}